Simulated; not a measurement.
{"formula": "KTlAg2I4", "space_group": "I222", "property": "refractive index and optical absorption", "method": {"name": "r²SCAN with spin–orbit coupling, by independent particles, with the shift that would give HSE06's gap without the coupling, and without excitons, local fields or phonons", "program": "dft", "known_error": "In our tests it missed 15 measured gaps of compounds of Tl, Pb or Bi by 0.4 eV on average, mostly too low, and eight refractive indices were 4% too high."}, "notes": ["Each transition is smeared by 0.1 eV, which limits how well an onset is placed.", "In our tests on five halides of Tl or Pb, HSE06's gap with the coupling was 0.4 to 1.0 eV narrower than the measured one.", "The remaining notes are on the crystal's structure and ground state.", "r²SCAN+rVV10 puts Cu's and Ag's filled d levels too high, so such a compound's gap is typically 1 to 2 eV too narrow, and can close."], "values": {"refractive_index_at_long_wavelengths": 2.21, "electronic_permittivity": 4.89, "refractive_index_at_589_nm": 2.36, "refractive_index_at_589_nm_by_polarisation": {"along a": 2.44, "along b": 2.4, "along c": 2.25}, "birefringence_at_long_wavelengths": 0.164, "birefringence_at_589_nm": 0.187, "abbe_number": null, "onset_of_direct_absorption_at_1_per_μm_eV": 3.09, "onset_above_band_gap_eV": 0.42, "onset_of_direct_absorption_at_10_per_μm_eV": 3.33, "direct_absorption_at_589_nm_per_μm": 0, "efficiency_of_an_ideal_solar_cell_0.5_μm_thick_by_direct_absorption_percent": 4.8}, "structure": {"cell": {"a": 8.377, "b": 8.407, "c": 8.407}, "sites": [["K", "2a", 0, 0, 0], ["Tl", "2c", 0, 0, 0.5], ["Ag", "4j", 0, 0.5, 0.1736], ["I", "8k", 0.222, 0.2779, 0.2182]], "relaxed_in": "r²SCAN+rVV10", "starting_structure": "a calculated one from the Alexandria database"}, "ground_state": {"method": "r²SCAN+rVV10", "program": "dft", "energy_above_hull_meV_per_atom": 68, "magnetic_order": "none"}, "notes_on_the_results": {"notes": ["Every transition is moved up by 0.54 eV, which without the coupling would make the least direct gap 3.34 eV, as in HSE06. The coupling narrows r²SCAN's least direct gap by 0.65 eV, to 2.14 eV, which the shift makes 2.69 eV. It narrows r²SCAN's band gap by 0.09 eV, and the same change turns the 2.76 eV in HSE06 into 2.67 eV.", "Direct absorption that is under 1 per μm, but can still matter in a thick piece, begins at the least direct gap of 2.69 eV.", "The polarisations' onsets lie close together: their spread, from where one reaches 1 per μm to where all do, is 0.07 eV.", "Up to 10 eV, the mean ε₂, smoothed by 0.1 eV, has peaks of 5.8 at 4.0 eV and 4.7 at 7.9 eV.", "The mean index rises by 0.1468 from 656 to 486 nm, for an Abbe number of 9.3, which doesn't count, since the crystal absorbs at or near those wavelengths.", "Sunlight (AM1.5G) offers 4.3 mA/cm² above the band gap of 2.67 eV, of which a film 500 nm thick on a mirror, with no reflection at its front, absorbs 2.2. With only the radiative loss of a perfect absorber with that gap, a film's efficiency would be 4.8%.", "Without the coupling, by the same functional and shift, absorption would reach 1 per μm at 3.34 eV, which is 0.58 eV above its band gap of 2.76 eV; the index at 589 nm would be 2.32; the Abbe number would be 11.2; a film's efficiency would be 1.6%."]}, "run_times": {"this_property": ["r²SCAN single point, 2 runs (8 atoms): 13 s (32 k-points) and 20 s (5×5×5 k-mesh) on 4 vCPUs (Intel Xeon).", "r²SCAN single point with band energies, 3 runs (8 atoms, 32 k-points): from 16 s (bands at 15 k-points) to 37 s (bands at 55 k-points) on 4 vCPUs (Intel Xeon), summing to 76 s.", "HSE06 single point with band energies (8 atoms, 32 k-points, bands at 2 k-points): 38 s on 16 vCPUs (Intel Xeon).", "r²SCAN+SOC single point with band energies (8 atoms, 32 k-points, with a search for the band edges over many further k-points): 9 s on 16 vCPUs (AMD EPYC).", "r²SCAN+SOC single point with independent-particle optics (8 atoms, 96 k-points, 2,592-point k-mesh for the optics, 230 bands): 16 min on 16 vCPUs (Intel Xeon).", "r²SCAN single point with independent-particle optics (8 atoms, 96 k-points, 2,592-point k-mesh for the optics, 115 bands): 2.7 min on 16 vCPUs (Intel Xeon).", "r²SCAN single point with independent-particle optics (8 atoms, 4×4×4 k-mesh, 115 bands, k·p interpolation between the k-points): 74 s on 4 vCPUs (Intel Xeon).", "Together these used 5.3 vCPU-hours."]}}